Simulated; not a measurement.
{"material": "amorphous Ti₇₀Te₃₀ oxide", "family": "optical oxide films and glasses", "design": {"base": "Ti", "second": "Te", "second_percent": 30, "third": null, "third_percent": 0, "fourth": null, "fourth_percent": 0}, "nominal_atomic_percent": {"O": 66.67, "Te": 10.0, "Ti": 23.33}, "method": "One cell of this glass, which learned potentials quenched from the melt and DFT then relaxed. One cell's values scatter about the glass's. Springs kept the hot anions from pairing. So fast a quench leaves more disorder than a real glass has, and the composition may really crystallise or unmix. VASP then calculated the cells in r²SCAN+rVV10 at one k-point, without spin. A cell counts as relaxed if no force is over 0.15 eV/Å. A learned potential proposes how the ions follow a strain or a field, and directions in which it slides are pinned. That can leave one cell's modulus a fifth too high. The moduli are Voigt's averages, an upper bound. Neighbours are counted within 1.32 times the cation's usual distance to its three nearest anions, and their means are over the cations. The mean bond length averages each kind of bond's median. The formation energy is from the elements' crystals and molecules, whose runs had their own cutoff and k-meshes, with no correction. The electrons' responses are plain r²SCAN's. The spectrum is of independent electrons on a finer mesh, with the empty bands raised by HSE06's shift. Tauc's line is fitted where α is 30,000 to 200,000 per cm, and no gap is given where it ends well below the cells' lowest transitions. The index is at 633 nm, from ε∞ in a finite field, with that spectrum's dispersion.", "check_against_measurements": {"summary": "Against measurements on dense films and bulk glasses of oxides and oxynitrides, this method's mean error, and its root-mean-square error in a change, were: density 1% low and 5% (45 cases); Young's modulus 18% low and 21% (29 cases); index 1% high and 3% (34 cases); dielectric constant κ 3% low and 37% (76 cases); Tauc gap 13% low and 23% (31 cases, and 1 with no value). Over amorphous materials of all sorts, they were 1% high and 2% for 50 bond lengths, and 1% high and 13% for 53 coordination numbers. No formation energy or thermal conductivity was compared.", "properties": {"density": {"bar": "met", "least_change_taken_as_resolved": "12%"}, "Young's modulus": {"bar": "missed, with an error in a change of 21% (23% among films), against a bar of 11% and 64% for predicting no change", "least_change_taken_as_resolved": "26%"}, "refractive index": {"bar": "missed, with an error in a change of 4.1% among films, against a bar of 3.5% and 19% for predicting no change", "least_change_taken_as_resolved": "7%"}, "dielectric constant κ": {"bar": "missed, with an error in a change of 37% (45% among films), against a bar of 15% and 90% for predicting no change", "least_change_taken_as_resolved": "57%"}, "Tauc gap": {"bar": "missed, with an error in a change of 23%, against a bar of 9% and 39% for predicting no change", "least_change_taken_as_resolved": "26%"}, "mean bond length": {"bar": "missed, with an error in a change of 2.7% among films, against a bar of 2% and 22% for predicting no change", "least_change_taken_as_resolved": "4%"}, "mean coordination number": {"bar": "missed, with an error in a change of 13% (15% among films), against a bar of 10% and 69% for predicting no change", "least_change_taken_as_resolved": "17%"}}}, "atoms_in_the_cell": {"O": 68, "Te": 10, "Ti": 24}, "density_g_per_cm3": 4.527, "youngs_modulus_gpa": 82.013, "mean_coordination": 4.794, "mean_bond_length_angstrom": 1.92, "formation_energy_ev_per_atom": -2.63, "bulk_modulus_gpa": 65.085, "shear_modulus_gpa": 31.788, "failures": [], "structure_from_the_learned_potential": {"cubic_cell_side_angstrom": 10.847, "positions_angstrom": {"O": [[3.324, 7.575, 4.145], [3.171, 1.194, 4.116], [5.419, 5.549, 7.282], [6.632, 1.131, 1.544], [5.118, 10.746, 9.04], [0.578, 7.773, 8.368], [7.182, 1.055, 4.582], [2.094, 9.587, 7.281], [6.513, 7.187, 9.235], [4.825, 10.822, 6.12], [2.558, 3.139, 5.7], [9.427, 5.158, 6.154], [2.947, 9.963, 9.563], [8.761, 1.01, 9.248], [6.976, 4.234, 5.103], [8.071, 2.888, 7.279], [10.202, 10.007, 8.266], [5.839, 8.553, 4.196], [10.12, 6.365, 1.055], [8.562, 3.266, 10.634], [7.745, 5.586, 0.25], [7.817, 7.832, 1.893], [0.921, 2.507, 3.334], [6.239, 9.55, 0.469], [3.992, 5.434, 9.669], [9.203, 2.754, 4.616], [9.946, 5.669, 9.126], [5.512, 2.724, 3.428], [2.144, 3.551, 0.071], [0.056, 3.342, 6.675], [2.123, 9.805, 3.275], [3.972, 8.702, 1.504], [1.692, 5.773, 5.384], [2.393, 3.614, 8.271], [7.434, 9.817, 8.844], [6.265, 5.642, 2.679], [9.253, 5.276, 3.067], [10.358, 0.17, 4.11], [10.607, 3.044, 8.934], [1.036, 0.892, 9.007], [4.032, 0.531, 0.985], [10.586, 9.108, 5.809], [4.154, 7.854, 10.121], [3.366, 3.022, 2.25], [0.878, 0.399, 1.744], [4.111, 4.931, 4.341], [10.648, 3.561, 1.044], [3.832, 5.768, 1.641], [4.507, 8.299, 7.487], [1.77, 7.632, 1.837], [7.364, 9.447, 5.96], [8.518, 7.549, 4.426], [0.764, 0.906, 6.232], [10.177, 8.872, 2.265], [8.737, 7.518, 7.352], [0.585, 9.033, 10.605], [5.059, 10.591, 3.341], [5.469, 3.751, 0.879], [5.162, 2.827, 6.625], [6.319, 2.063, 9.775], [8.824, 10.52, 0.571], [1.658, 6.374, 10.434], [0.176, 7.155, 3.965], [1.491, 5.055, 2.716], [7.72, 5.043, 8.141], [3.053, 1.168, 7.397], [9.087, 7.956, 10.024], [7.911, 3.32, 2.213]], "Te": [[10.556, 7.415, 6.693], [9.944, 0.075, 5.965], [7.422, 10.195, 1.777], [3.224, 4.895, 6.024], [3.595, 3.577, 9.76], [6.826, 0.794, 8.464], [10.485, 4.111, 4.909], [6.487, 6.724, 1.125], [10.039, 2.02, 10.417], [6.982, 7.636, 5.458]], "Ti": [[6.544, 4.083, 6.832], [7.447, 2.846, 3.964], [1.194, 0.702, 3.502], [1.175, 9.781, 8.853], [6.863, 2.713, 0.609], [3.811, 9.051, 3.264], [0.86, 9.358, 1.616], [9.534, 7.175, 2.846], [4.361, 1.475, 2.658], [3.848, 1.742, 5.912], [9.347, 4.048, 7.795], [4.733, 4.47, 2.646], [1.826, 6.67, 3.52], [10.842, 6.94, 10.198], [1.301, 2.122, 7.703], [9.194, 4.671, 1.334], [8.219, 6.619, 8.97], [4.419, 9.973, 10.805], [3.104, 6.983, 0.522], [1.554, 3.516, 1.916], [4.885, 6.872, 8.59], [6.156, 10.468, 4.91], [9.02, 9.781, 9.63], [3.793, 10.0, 7.732]]}}, "structure_relaxed_by_dft": {"cubic_cell_side_angstrom": 10.882, "positions_angstrom": {"O": [[3.364, 7.565, 4.144], [3.184, 1.208, 4.133], [5.446, 5.574, 7.336], [6.66, 1.119, 1.608], [5.138, 10.784, 9.065], [0.571, 7.818, 8.399], [7.155, 1.07, 4.601], [2.119, 9.603, 7.327], [6.541, 7.189, 9.295], [4.836, 10.856, 6.145], [2.54, 3.129, 5.749], [9.47, 5.155, 6.165], [2.959, 10.028, 9.601], [8.77, 1.026, 9.274], [6.976, 4.247, 5.111], [8.062, 2.918, 7.32], [10.246, 10.045, 8.362], [5.889, 8.583, 4.185], [10.168, 6.378, 1.051], [8.578, 3.268, 10.695], [7.772, 5.61, 0.269], [7.85, 7.832, 1.906], [0.952, 2.495, 3.333], [6.255, 9.587, 0.493], [3.992, 5.446, 9.695], [9.21, 2.763, 4.623], [9.97, 5.705, 9.166], [5.52, 2.739, 3.408], [2.155, 3.584, 0.052], [0.028, 3.302, 6.667], [2.128, 9.82, 3.341], [3.919, 8.776, 1.482], [1.696, 5.739, 5.387], [2.392, 3.622, 8.307], [7.448, 9.856, 8.855], [6.269, 5.654, 2.678], [9.268, 5.314, 3.063], [10.358, 0.156, 4.09], [10.599, 3.077, 8.96], [1.051, 0.914, 8.948], [4.065, 0.539, 0.989], [10.623, 9.17, 5.872], [4.177, 7.884, 10.161], [3.376, 3.019, 2.24], [0.927, 0.373, 1.771], [4.07, 4.899, 4.336], [10.671, 3.556, 1.053], [3.838, 5.774, 1.631], [4.547, 8.342, 7.546], [1.79, 7.639, 1.88], [7.38, 9.479, 5.97], [8.577, 7.62, 4.443], [0.807, 0.889, 6.16], [10.232, 8.894, 2.258], [8.785, 7.563, 7.383], [0.645, 9.04, 10.66], [5.043, 10.617, 3.37], [5.489, 3.761, 0.882], [5.167, 2.863, 6.624], [6.359, 2.005, 9.866], [8.832, 10.552, 0.586], [1.67, 6.427, 10.467], [0.188, 7.159, 3.971], [1.489, 5.06, 2.685], [7.763, 5.096, 8.138], [3.079, 1.18, 7.402], [9.122, 8.001, 10.061], [7.924, 3.345, 2.226]], "Te": [[10.594, 7.472, 6.73], [10.001, 0.102, 5.937], [7.441, 10.226, 1.791], [3.225, 4.884, 6.032], [3.6, 3.596, 9.779], [6.831, 0.789, 8.501], [10.507, 4.101, 4.922], [6.52, 6.741, 1.142], [10.043, 2.042, 10.42], [7.028, 7.678, 5.449]], "Ti": [[6.559, 4.116, 6.855], [7.444, 2.86, 3.977], [1.21, 0.696, 3.537], [1.192, 9.818, 8.891], [6.88, 2.706, 0.648], [3.804, 9.068, 3.279], [0.9, 9.367, 1.632], [9.575, 7.208, 2.856], [4.371, 1.476, 2.65], [3.868, 1.745, 5.906], [9.366, 4.07, 7.809], [4.739, 4.488, 2.638], [1.837, 6.65, 3.545], [10.874, 6.972, 10.248], [1.34, 2.136, 7.658], [9.226, 4.687, 1.335], [8.253, 6.657, 9.001], [4.427, 9.997, 10.843], [3.111, 7.021, 0.529], [1.562, 3.512, 1.898], [4.907, 6.892, 8.638], [6.157, 10.493, 4.922], [9.025, 9.826, 9.676], [3.823, 10.035, 7.763]]}}, "run_times": ["melt and quench on the learned potential PET-MAD-S 1.6 (with VASP's single points, to correct its pressure), 6 runs (99 to 102 atoms): 6,996 to 9,046 s each on 4 vCPUs (AMD EPYC).", "r²SCAN+rVV10 relaxation in VASP, 6 runs (99 to 102 atoms): 595 to 2,815 s each on 16 vCPUs (AMD EPYC).", "r²SCAN response to a field in VASP, 4 runs (99 to 102 atoms): 1,935 to 2,440 s each on 16 vCPUs (AMD EPYC).", "r²SCAN+rVV10 force constants in VASP, 4 runs (99 to 102 atoms): 600 to 779 s each on 16 vCPUs (AMD EPYC, Intel Xeon).", "r²SCAN+rVV10 elastic constants in VASP, 6 runs (99 to 102 atoms): 1,036 to 1,884 s each on 16 vCPUs (AMD EPYC, Intel Xeon).", "HSE06 levels in VASP, 4 runs (99 to 102 atoms): 257 to 500 s each on 16 vCPUs (AMD EPYC, Intel Xeon).", "r²SCAN optical spectrum in VASP, 4 runs (99 to 102 atoms): 599 to 1,677 s each on 16 vCPUs (AMD EPYC, Intel Xeon)."]}